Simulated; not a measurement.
{"formula": "InP", "space_group": "F-43m", "property": "sound speeds, the Debye temperature, and rough estimates of the thermal conductivity", "method": {"name": "Christoffel's equation for sound, starting from the crystal as relaxed in optB86b-vdW", "program": "VASP 6.6.1", "run_in": "optB86b-vdW", "by_quantity": ["Debye temperature, longitudinal speed of sound, transverse speed of sound: optB86b-vdW, from the elastic constants"], "in_general": "The elastic constants, from strained cells in the ground state's own method, give the speeds and the Debye temperature. Cahill's model gives the conductivity of a glass, and Slack's formula a rough one for the crystal, with no scattering calculated and the anharmonicity guessed from Poisson's ratio. In our test on 51 measured crystals, with r²SCAN's elastic constants, Slack's was typically off by a factor of 2.6, either way. The ground state's own program gives the stresses. Our own scripts fit the elastic constants to them, and apply the published formulas."}, "structure": {"cell": {"a": 5.919}, "sites": [["In", "4a", 0, 0, 0], ["P", "4c", 0.25, 0.25, 0.25]], "relaxed_in": "optB86b-vdW", "starting_structure": "a measured one from the Crystallography Open Database"}, "values": {"longitudinal_sound_speed_of_a_polycrystal_in_km/s": 4.71, "shear_sound_speed_of_a_polycrystal_in_km/s": 2.56, "Debye_mean_of_the_sound_speeds_in_km/s": 2.83, "highest_sound_speed_in_any_direction_in_km/s": 5.02, "lowest_sound_speed_in_any_direction_in_km/s": 2.05, "acoustic_impedance_of_a_polycrystal_in_MRayl": 22.0, "Debye_temperature_from_the_elastic_constants_in_K": 284, "least_lattice_thermal_conductivity_at_300_K_by_Cahill's_model_in_W/(m_K)": 0.59, "lattice_thermal_conductivity_at_300_K_by_Slack's_formula_in_W/(m_K)": 11.0}, "notes_on_the_results": {"notes": ["Sound, from the elastic constants by VASP's optB86b-vdW: in a polycrystal 4.71 km/s lengthwise and 2.56 in shear, from a bulk modulus of 63.0 GPa, a shear modulus of 30.6 GPa and a density of 4.67 g/cm³. Its acoustic impedance is 22.0 MRayl.", "The three waves' speeds in km/s are 4.37, 2.96 and 2.96 along a. Over all directions they range from 2.05 to 5.02.", "Debye temperature: 284 K, from a mean speed of 2.83 km/s, which is over the single crystal's directions and weights the slowest waves most.", "Cahill's model gives 0.59 W/(m K) at 300 K for the conductivity that its lattice would have as a glass, which is roughly the least that it could have.", "Slack's formula gives 11 W/(m K) at 300 K, for 2 atoms in the primitive cell and a Grüneisen parameter of 1.72, which is only guessed from Poisson's ratio, 0.29. No scattering of phonons was calculated."]}, "run_times": {"this_calculation": ["The learned potential PET-OMat, finite-difference Hessian to precondition DFT's relaxation, 2 runs (2 atoms): 10 s each on 4 vCPUs (AMD EPYC).", "VASP, optB86b-vdW relaxation in a fixed cell for the elastic constants, 2 runs (2 atoms, 20×20×20 k-mesh, 2 steps): 3.1 to 3.9 min each on 16 vCPUs (AMD EPYC).", "Together these used 1.9 vCPU-hours."]}}